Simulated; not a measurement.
{"formula": "Hf2NiRh5", "space_group": "Pbam", "property": "relaxed structure and formation energy", "method": {"name": "r²SCAN", "program": "dft", "known_error": "On alloys and other crystals with few anions or none in our tests, it missed measured formation enthalpies by 0.05 eV per atom and volumes by 1.5% on average. Its competing phases and elements may have used any of our builds. Put on one zero, their energies agreed within 0.13 meV per atom in nine of ten, but about one magnetic run in fifty ended in another state."}, "notes": ["A learned potential took the relaxation's first steps, and DFT finished it. No distortion of lower symmetry was looked for, except any that an order of spins or orbitals brings, so the crystal may be unstable against one.", "The values with spin–orbit coupling rest on a further run, with no atom moved. All the others leave it out.", "The hull is built from a list of measured and predicted phases of these elements, in the same method. Most of those were relaxed by a learned potential and then loosely by DFT, which in a few left the potential's cell as it was.", "In our tests the cohesive energies of 22 transition metals missed by 0.4 eV per atom on average, and a compound carries its elements' errors in proportion.", "The states at the Fermi level are averaged over about 0.1 eV.", "A label such as Rh1 counts that element's sites, in the structure's order.", "The formation energy is relative to hcp Hf, ferromagnetic fcc Ni and fcc Rh.", "Our list of phases has no other structure of this formula, so none was compared."], "structure": {"cell": {"a": 5.479, "b": 10.944, "c": 3.911}, "sites": [["Hf", "4g", 0.2424, 0.3744, 0], ["Ni", "2b", 0, 0, 0.5], ["Rh", "2d", 0, 0.5, 0.5], ["Rh", "4g", 0.2369, 0.1219, 0], ["Rh", "4h", 0.0108, 0.7513, 0.5]], "relaxed_in": "r²SCAN", "before_relaxation": {"source": "a guess, made by putting other elements into another crystal's structure, and relaxing or resizing it with learned potentials", "space_group": "Pbam", "cell": {"a": 5.482, "b": 10.941, "c": 3.907}, "sites": [["Hf", "4g", 0.2333, 0.3727, 0], ["Ni", "2b", 0, 0, 0.5], ["Rh", "2d", 0, 0.5, 0.5], ["Rh", "4g", 0.2287, 0.12, 0], ["Rh", "4h", 0.0203, 0.7524, 0.5]]}}, "values": {"formation_energy_eV_per_atom": -0.733, "energy_above_hull_meV_per_atom": 3, "cohesive_energy_eV_per_atom": 6.31, "band_gap_eV": 0.0, "states_at_fermi_level_per_eV_per_atom": 0.69, "unenhanced_sommerfeld_coefficient_mJ_per_K2_per_mol_of_atoms": 1.64, "density_g_per_cm3": 13.17, "volume_Å3_per_atom": 14.66, "magnetic_order": "none", "formation_energy_with_spin_orbit_eV_per_atom": -0.734, "band_gap_with_spin_orbit_eV": 0.0, "states_at_fermi_level_with_spin_orbit_per_eV_per_atom": 0.69, "dimensions_of_bonding": 3, "is_polar": false, "nearest_neighbours_Å": {"Ni–Rh": 2.7, "Hf–Rh": 2.71}, "neighbours": {"Hf": "10 Rh at 2.71 to 2.77 Å and 2 Ni at 2.78 Å [cuboctahedron]", "Ni": "8 Rh (4 at 2.70, 2 at 2.72 and 2 at 2.74 Å) and 4 Hf at 2.78 Å [cuboctahedron]", "Rh1": "4 Hf at 2.73 Å, 2 Ni at 2.74 Å and 6 Rh (2 at 2.75 and 4 at 2.77 Å) [cuboctahedron]", "Rh2": "2 Ni at 2.70 Å, 4 Hf (2 at 2.71, 1 at 2.76 and 1 at 2.77 Å) and 6 Rh (2 at 2.76, 2 at 2.77 and 2 at 2.78 Å) [cuboctahedron]", "Rh3": "1 Ni at 2.72 Å, 4 Hf (2 at 2.73 and 2 at 2.76 Å) and 7 Rh at 2.74 to 2.78 Å [cuboctahedron]"}, "shortest_distances_of_other_pairs_Å": {"Hf–Hf": 3.82, "Ni–Ni": 3.91}, "lowest_mixture_of_other_formulas": [{"formula": "HfRh3", "space_group": "Pm-3m", "share_of_atoms": 0.667, "formation_energy_eV_per_atom": -0.779, "structure_is_from": "the Materials Project"}, {"formula": "Hf2Ni3Rh3", "space_group": "Pmmm", "share_of_atoms": 0.333, "formation_energy_eV_per_atom": -0.651, "structure_is_from": "Alexandria"}], "energy_above_that_mixture_meV_per_atom": 3}, "notes_on_the_results": {"notes": ["The relaxed crystal is itself among the listed phases, one built by analogy with a form of Hf₂Rh₅Ge.", "No lower state came from starting with parallel or opposed spins."]}, "run_times": {"relaxation_and_ground_state": ["The learned potential PET-OMat, first guess at the structure, which DFT may not use (16 atoms): 12 s on 4 vCPUs (AMD EPYC).", "r²SCAN single point, 5 runs (16 atoms): from 18 s (160 k-points, light settings) to 34 s (48 k-points, spin-polarised) on 4 vCPUs (AMD EPYC), summing to 1.9 min.", "r²SCAN single point, 9 runs: from 13 s (16 atoms, 378 k-points) to 1.7 min (32 atoms, 96 k-points, spin-polarised, light settings) on 16 vCPUs, summing to 6.0 min.", "r²SCAN relaxation (16 atoms, 180 k-points, 4 steps): 11 s on 16 vCPUs (AMD EPYC).", "r²SCAN single point with band energies (16 atoms, 180 k-points, bands at 183 k-points): 27 s on 16 vCPUs (AMD EPYC).", "r²SCAN single point with density of states (16 atoms, 108 k-points, 864-point k-mesh for the density of states): 41 s on 16 vCPUs (Intel Xeon).", "r²SCAN+SOC single point with density of states (16 atoms, 108 k-points, 864-point k-mesh for the density of states): 86 s on 16 vCPUs (AMD EPYC).", "Together these used 2.5 vCPU-hours."]}}